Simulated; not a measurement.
{"formula": "La3Pd2Zn2Si4", "space_group": "Immm", "property": "electric field gradients and quadrupole couplings", "method": {"name": "r²SCAN", "program": "our DFT code", "known_error": "In our tests on 74 crystals, 83 quadrupole couplings of various elements lay typically 10% from the measured ones, and within 25% four times in five, though small ones can be far off."}, "notes": ["The gradients are for atoms at rest. Vzz is the tensor's principal value of largest size. A coupling is the size of eQVzz/h, for the isotope's tabulated quadrupole moment Q (Stone, IAEA, INDC(NDS)-0833, 2021). A site's number counts its element's sites in the structure's order.", "The gradient at Pd is what is left of large parts that cancel. In our repeats of gradients over 0.3 × 10²¹ V/m² that passed our other checks, our DFT code's and VASP's sizes differed by over a quarter at 3 of 36 sites of Pd and 12 of 55 of Pt."], "caution": "Some of these results are doubtful; see the notes after them.", "structure": {"cell": {"a": 4.218, "b": 4.379, "c": 24.452}, "sites": [["La", "2a", 0, 0, 0], ["La", "4j", 0.5, 0, 0.1491], ["Pd", "4i", 0, 0, 0.25], ["Zn", "4j", 0.5, 0, 0.4021], ["Si", "4i", 0, 0, 0.4513], ["Si", "4j", 0.5, 0, 0.302]], "relaxed_in": "r²SCAN", "starting_structure": "a calculated one from the Open Quantum Materials Database"}, "values": {"sites": {"La1": {"Vzz_1e21_V_per_m2": 1.29, "asymmetry": 0.14, "Vzz_axis": "along c", "isotope": "139La", "quadrupole_coupling_size_MHz": 6.41, "highest_NQR_line_MHz": 1.37}, "La2": {"Vzz_1e21_V_per_m2": 1.31, "asymmetry": 0.78, "Vzz_axis": "along b", "isotope": "139La", "quadrupole_coupling_size_MHz": 6.53, "highest_NQR_line_MHz": 1.31}, "Pd": {"Vzz_1e21_V_per_m2": 0.87, "asymmetry": 0.27, "isotope": "105Pd", "quadrupole_coupling_size_MHz": 13.9, "highest_NQR_line_MHz": 4.1}, "Zn": {"Vzz_1e21_V_per_m2": 3.08, "asymmetry": 0.3, "isotope": "67Zn", "quadrupole_coupling_size_MHz": 9.09, "highest_NQR_line_MHz": 2.68}, "Si1": {"Vzz_1e21_V_per_m2": 1.93, "asymmetry": 0.65}, "Si2": {"Vzz_1e21_V_per_m2": 1.0, "asymmetry": 0.24}}}, "ground_state": {"method": "r²SCAN", "program": "our DFT code", "energy_above_hull_meV_per_atom": 38, "magnetic_order": "none"}, "notes_on_the_results": {"notes": ["At La1, a coarser mesh of k-points changes the gradient by 6%.", "At La2, a coarser mesh of k-points changes the gradient by 6%.", "At Pd, Zn, Si1 and Si2, a coarser mesh of k-points may change the gradient by up to a quarter, or by 0.04 × 10²¹ V/m² where it is small."]}, "run_times": {"this_property": ["Our DFT code, r²SCAN single point with electric field gradients (11 atoms, 880 k-points): 12 s on 16 vCPUs (AMD EPYC).", "Our DFT code, r²SCAN single point with electric field gradients (11 atoms, 400 k-points): 53 s on 4 vCPUs (Intel Xeon).", "Together these used 6.7 vCPU-minutes."]}}